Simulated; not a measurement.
{"formula": "YNiAl2", "space_group": "Cmcm", "property": "optical response and colour of a metal", "method": {"name": "r²SCAN", "program": "dft", "known_error": "In our tests on 21 metals, its reflectance near 633 nm missed the measured one by 4 percentage points in the median, but by 19 to 28 in copper, TiN and AuAl₂, and in an earlier test by 38 in VN."}, "notes": ["The spectrum is that of independent particles, without local fields or spin–orbit coupling. The free electrons' damping isn't calculated, but taken as 0.1 eV. The transitions between bands are smeared by 0.1 eV, and their lifetimes, which would smooth peaks and dips, are left out.", "A reflectance is a flat surface's at normal incidence, and the colour is that of its mirror reflection in daylight. They and ε are means over polarisations. The film is free-standing and has that mean ε, and the sunlight is AM1.5G. The sphere is far smaller than the wavelength, and a value for a range is a mean over photon energy.", "The lowest plasmon is taken as the first energy at which ε₁ rises through zero with an ε₂ under 2, or under 5 if that zero is sharp. The strongest peak of energy loss can lie far higher. Over 8 eV ε₁ often grazes zero, so the plasmon can be many eV wide, and another zero could have counted. Its energy hasn't been tested against measurement."], "structure": {"cell": {"a": 4.03, "b": 10.294, "c": 6.836}, "sites": [["Y", "4c", 0, 0.0595, 0.25], ["Ni", "4c", 0, 0.7842, 0.25], ["Al", "8f", 0, 0.3383, 0.0554]], "relaxed_in": "r²SCAN", "starting_structure": "a calculated one from the Materials Project"}, "values": {"unscreened_plasma_energy_of_free_electrons_eV": 3.93, "least_unscreened_plasma_energy_over_polarisations_eV": 3.07, "polarisation_of_plasmon_and_onset": "along a", "lowest_plasmon_eV": 14.77, "interband_onset_eV": null, "reflectance_percent": {"450 nm": 51, "550 nm": 54, "633 nm": 54, "650 nm": 55}, "permittivity_at_633_nm": {"ε1": -0.87, "ε2": 19}, "interband_ε2": {"0.5 eV": 36, "0.75 eV": 23, "1 eV": 18, "1.25 eV": 28, "1.5 eV": 30, "2 eV": 18, "3 eV": 10, "5 eV": 8.5}, "plasmonic_quality_−ε1/ε2_at_633_nm": 0.05, "colour_CIELAB": {"L*": 78, "a*": -2, "b*": 3, "C*": 4}, "sunlight_absorbed_by_an_opaque_piece_percent": 44, "daylight_through_a_10_nm_film_percent": 24, "width_of_hyperbolic_range_eV": 0.0, "absorption_of_a_small_sphere_in_water_um2_per_um3": {"400 to 700 nm": 18, "700 to 1350 nm": 4.9}, "mean_interband_ε2_from_800_to_2500_nm": 26}, "ground_state": {"method": "r²SCAN", "program": "dft", "energy_above_hull_meV_per_atom": 0, "magnetic_order": "none"}, "notes_on_the_results": {"notes": ["The free electrons' plasma energy is 3.93 eV (4.8 along a, 3.8 along b and 3.1 along c). The plasmon is given for light polarised along a, where the crystal conducts best. That polarisation's ε₁ first rises through zero at 1.04 eV, but with an ε₂ of 19 that is too damped to count as a plasmon. The lowest zero that is sharp, or has little loss, is the plasmon at 14.77 eV.", "Up to 8 eV, the mean ε₂ of the transitions between bands has a local peak of 32 at 1.4 eV. For light polarised along a, the ε₂ of the transitions between bands is already over 1 at 0.3 eV, the lowest energy that is looked at, so no onset is given. A clear window, in which it stays under 1 just above the plasmon, is looked for only where the plasmon lies under 5 eV.", "At 633 nm, by axis, ε is −5.7 + 16i along a, 2.1 + 21i along b and 1.0 + 19i along c. Depending on the polarisation, it reflects 58% along a, 53% along b and 52% along c, a contrast of 6 points.", "Between 0.5 and 5 eV, a small sphere of it in water absorbs with its most prominent peak at 3.06 eV, where its cross-section for each volume is 30 μm² per μm³ and ε is −0.27 + 7.7i for the polarisation that absorbs most. By 5 eV that cross-section has risen further, to 63. The sphere's plasmon needs ε₁ near −3.5 and a small ε₂.", "From 2.94 eV to 4.44 eV, ε₁ is negative for one polarisation and positive for another, and that is the widest of several such stretches. But to count as hyperbolic it has to be larger in size than ε₂ in both, and no such range is 0.05 eV wide. Within that stretch it comes nearest at 3.38 eV, where ε is 3.2 + 10i along a, 2.9 + 10i along b and −3.9 + 13i along c."]}, "run_times": {"this_property": ["r²SCAN single point with independent-particle optics (8 atoms, 540 k-points, 63 empty bands): 20 min on 4 vCPUs (AMD EPYC)."]}}